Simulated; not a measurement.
{"formula": "Cs4BaPu3O12", "space_group": "R-3", "property": "Bader charges", "method": {"name": "r²SCAN+U (U = 1 eV on Pu), with Bader's analysis of the density", "program": "our DFT code", "known_error": "In our tests on over 100 crystals, our DFT code's and VASP's mean charges of an element differed by 0.01 e in the median, and by about 0.3 e at most, in perchlorates, where our DFT code's match a calculation with all the electrons."}, "notes": ["Sites are numbered by element in the order of the structure's list, and are given only where an element's atoms differ by 0.05 e or more.", "A Bader charge is not an oxidation state: in a salt it's usually smaller, and in an alloy it also counts how the atoms share the space.", "Our own script averages the atoms' charges, and gives any maximum of the density on a bond between two like atoms of a non-metal or metalloid to those atoms.", "The values leave out spin–orbit coupling.", "The remaining notes are on the crystal's structure and ground state.", "The crystal's structure is within 0.1 Å of space group Im-3.", "An order of f orbitals can distort a crystal far more here than it really does.", "With spin–orbit coupling a gap in r²SCAN+U is usually too narrow, so it needn't be nearer the real one than the gap without.", "r²SCAN+U can choose the wrong magnetic order, or give one to a crystal that really has none."], "caution": "The crystal's structure or ground state is in some doubt; see the notes after the results.", "values": {"mean_charges_e": {"Cs": 0.85, "Ba": 1.64, "Pu": 2.66, "O": -1.09}, "charges_of_unlike_sites_e": {"O1": -1.12, "O2": -1.05}, "mean_basin_volumes_Å3": {"Cs": 30.3, "Ba": 23.1, "Pu": 14.5, "O": 14.8}}, "structure": {"cell": {"a": 12.754, "c": 7.793}, "sites": [["Cs", "3a", 0, 0, 0], ["Cs", "9e", 0.5, 0, 0], ["Ba", "3b", 0, 0, 0.5], ["Pu", "9d", 0.5, 0, 0.5], ["O", "18f", 0.0159, 0.2581, 0.9845], ["O", "18f", 0.0941, 0.1919, 0.6948]], "relaxed_in": "r²SCAN+U (U = 1 eV on Pu)", "starting_structure": "a calculated one from the Alexandria database"}, "ground_state": {"method": "r²SCAN+U", "program": "our DFT code", "energy_above_hull_meV_per_atom": 45, "magnetic_order": "antiferromagnetic"}, "notes_on_the_results": {"notes": ["The remaining notes are on the crystal's structure and ground state.", "The crystal's relaxation began in space group Im-3m with 20 atoms in the primitive cell, and didn't keep that symmetry.", "The ground state's moments on plutonium are the spins alone, without the orbital moments that spin–orbit coupling brings. The real moments on plutonium, and their order, may be quite different, or they may vanish.", "The ground state's band edges weren't searched for again with spin–orbit coupling, so its gap with that may be too wide."]}, "run_times": {"this_property": ["Our DFT code, r²SCAN+U single point with Bader charges (40 atoms, 64 k-points, spin-polarised): 3.7 min on 16 vCPUs (AMD EPYC)."]}}